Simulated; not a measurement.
{"formula": "AlNb3(PO4)6", "space_group": "R3", "property": "electric field gradients and quadrupole couplings", "method": {"name": "r²SCAN", "program": "dft", "known_error": "In our tests on 74 crystals, 83 quadrupole couplings of various elements lay typically 10% from the measured ones, and within 25% four times in five, though small ones can be far off."}, "notes": ["The gradients are for atoms at rest. Vzz is the tensor's principal value of largest size. A coupling is the size of eQVzz/h, for the isotope's tabulated quadrupole moment Q (Stone, IAEA, INDC(NDS)-0833, 2021). A site's number counts its element's sites in the structure's order.", "The remaining notes are on the crystal's structure and ground state.", "In a wide-gap oxide of Ti, V, Nb, Ta, Mo or W, the gap in r²SCAN is typically 0 to 15% below the measured edge of absorption, by our tests."], "values": {"sites": {"Al": {"Vzz_1e21_V_per_m2": 0.068, "asymmetry": 0.0, "Vzz_axis": "along c", "isotope": "27Al", "quadrupole_coupling_size_MHz": 0.24, "highest_NQR_line_MHz": 0.072}, "Nb1": {"Vzz_1e21_V_per_m2": 1.95, "asymmetry": 0.0, "isotope": "93Nb", "quadrupole_coupling_size_MHz": 15.1, "highest_NQR_line_MHz": 2.52}, "Nb2": {"Vzz_1e21_V_per_m2": 1.02, "asymmetry": 0.0, "isotope": "93Nb", "quadrupole_coupling_size_MHz": 7.87, "highest_NQR_line_MHz": 1.31}, "Nb3": {"Vzz_1e21_V_per_m2": 3.22, "asymmetry": 0.0, "isotope": "93Nb", "quadrupole_coupling_size_MHz": 24.9, "highest_NQR_line_MHz": 4.15}, "P1": {"Vzz_1e21_V_per_m2": -2.95, "asymmetry": 0.34}, "P2": {"Vzz_1e21_V_per_m2": -3.52, "asymmetry": 0.23}, "O1": {"Vzz_1e21_V_per_m2": 9.29, "asymmetry": 0.09, "isotope": "17O", "quadrupole_coupling_size_MHz": 5.75, "highest_NQR_line_MHz": 1.72}, "O2": {"Vzz_1e21_V_per_m2": 10.1, "asymmetry": 0.02, "isotope": "17O", "quadrupole_coupling_size_MHz": 6.25, "highest_NQR_line_MHz": 1.87}, "O3": {"Vzz_1e21_V_per_m2": 9.75, "asymmetry": 0.07, "isotope": "17O", "quadrupole_coupling_size_MHz": 6.04, "highest_NQR_line_MHz": 1.81}, "O4": {"Vzz_1e21_V_per_m2": 9.29, "asymmetry": 0.05, "isotope": "17O", "quadrupole_coupling_size_MHz": 5.75, "highest_NQR_line_MHz": 1.72}, "O5": {"Vzz_1e21_V_per_m2": 9.34, "asymmetry": 0.04, "isotope": "17O", "quadrupole_coupling_size_MHz": 5.78, "highest_NQR_line_MHz": 1.73}, "O6": {"Vzz_1e21_V_per_m2": 9.65, "asymmetry": 0.1, "isotope": "17O", "quadrupole_coupling_size_MHz": 5.98, "highest_NQR_line_MHz": 1.79}, "O7": {"Vzz_1e21_V_per_m2": 9.7, "asymmetry": 0.02, "isotope": "17O", "quadrupole_coupling_size_MHz": 6.0, "highest_NQR_line_MHz": 1.8}, "O8": {"Vzz_1e21_V_per_m2": 10.2, "asymmetry": 0.05, "isotope": "17O", "quadrupole_coupling_size_MHz": 6.34, "highest_NQR_line_MHz": 1.9}}}, "structure": {"cell": {"a": 8.595, "c": 22.054}, "sites": [["Al", "3a", 0, 0, 0.0007], ["Nb", "3a", 0, 0, 0.2183], ["Nb", "3a", 0, 0, 0.4995], ["Nb", "3a", 0, 0, 0.7163], ["P", "9b", 0.0046, 0.728, 0.1048], ["P", "9b", 0.015, 0.2958, 0.6089], ["O", "9b", 0.0182, 0.1979, 0.2658], ["O", "9b", 0.0413, 0.8443, 0.0506], ["O", "9b", 0.0322, 0.2003, 0.5522], ["O", "9b", 0.036, 0.8299, 0.764], ["O", "9b", 0.1645, 0.697, 0.116], ["O", "9b", 0.1664, 0.4679, 0.3297], ["O", "9b", 0.164, 0.6919, 0.8302], ["O", "9b", 0.1802, 0.4722, 0.6181]], "relaxed_in": "r²SCAN", "starting_structure": "a calculated one from the Materials Project"}, "ground_state": {"method": "r²SCAN", "program": "dft", "energy_above_hull_meV_per_atom": 0, "magnetic_order": "none"}, "notes_on_the_results": {"notes": ["By Löwdin's projections, Al's p orbital along the axis of Vzz holds 0.40 electrons, and the two across it 0.40 each on average. These counts move charge from anions to cations, so they compare only between sites with like neighbours, and to about 0.03 electron. In our tests an imbalance of under 0.2 electron followed the gradient poorly."]}, "run_times": {"this_property": ["r²SCAN single point with electric field gradients (34 atoms, 98 k-points): 16 s on 16 vCPUs (AMD EPYC).", "r²SCAN single point (34 atoms, 98 k-points): 19 s on 16 vCPUs (AMD EPYC).", "Together these used 9.3 vCPU-minutes."]}}